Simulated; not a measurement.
{"formula": "LiZn(CO3)(OH)", "space_group": "Pmn2_1", "property": "point defect", "of": {"defect": "H vacancy"}, "method": {"name": "HSE06 supercell at one k-point, with the atoms held where r²SCAN left them after a search in PBEsol, and corrected for its size", "program": "VASP 6.6.1, with our DFT code for the band gap and the permittivities, and pydefect 0.10.1 for the correction"}, "notes": ["Charges from +1 to −1 were calculated, in a supercell of 96 atoms whose images lie 10.6 Å apart. There, at one mean-value k-point, away from Γ, VASP relaxed four defect structures with PBEsol, and then, with r²SCAN, the best at each charge that the defect held. A relaxation stops, often at its first step in the second functional, once it is predicted to gain under 4 meV more in the first or 8 meV in the second, and that gain is counted. One that runs out of steps may have up to 50 meV left. The size correction (after Kumagai and Oba) uses a static permittivity of 4.6 to 7.7 by axis.", "The remaining notes are on the crystal's structure and ground state.", "The gap in r²SCAN is typically 20 to 30% too narrow, by our tests."], "caution": "Some of these results are doubtful; see the notes after them.", "values": {"stable_charges": null, "transition_levels": null}, "structure": {"cell": {"a": 3.305, "b": 5.292, "c": 9.531}, "sites": [["Li", "2a", 0, 0.1668, 0], ["Zn", "2a", 0, 0.4295, 0.338], ["H", "2a", 0, 0.6283, 0.029], ["C", "2a", 0, 0.9413, 0.2715], ["O", "2a", 0, 0.1485, 0.1996], ["O", "2a", 0, 0.5258, 0.9436], ["O", "2a", 0, 0.728, 0.2079], ["O", "2a", 0, 0.9549, 0.4061]], "relaxed_in": "r²SCAN", "starting_structure": "a calculated one from the Open Quantum Materials Database"}, "ground_state": {"method": "r²SCAN", "program": "our DFT code", "energy_above_hull_meV_per_atom": 0, "magnetic_order": "none"}, "notes_on_the_results": {"notes": ["VASP then ran HSE06 on three of the defect's structures and on the perfect cell, with the atoms held. Those are the states that were stable in r²SCAN or might become so, and the hybrid hasn't tested any other charge. The valence-band top is the perfect cell's highest level, moved by r²SCAN's step from its k-point to the true top, and the gap of 5.9 eV is HSE06's by our DFT code.", "Its levels in HSE06 aren't settled, since not every run finished soundly.", "Counting from the valence-band top, the study from r²SCAN's energies, in the same gap, has (+1/0) at 0.19 eV; (0/−1) at 2.30 eV.", "These further numbers aren't settled. By HSE06's own states, at 0 and −1, (0/−1) lies 2.32 eV above the valence-band top."], "on_the_method": {"known_error": "This sort of defect wasn't checked systematically, but donors' levels deeper than 0.1 eV were 0.3 eV from measured ones on average, and anion vacancies' 0.5 eV."}}, "run_times": {"this_property": ["Our DFT code, r²SCAN single point (16 atoms, 60 k-points): 9 s on 4 vCPUs (Intel Xeon).", "Our DFT code, HSE06 single point with band energies (16 atoms, 30 k-points, bands at 3 k-points): 36 s on 16 vCPUs (AMD EPYC).", "Our DFT code, r²SCAN single point with band energies (16 atoms, 150 k-points, bands at 4 k-points): 14 s on 4 vCPUs (Intel Xeon).", "Our DFT code, r²SCAN DFPT Γ-point phonons, permittivity and Born charges with their ground state (16 atoms, 60 k-points, further k-points of its own for the field's response): 35 s on 16 vCPUs (AMD EPYC).", "pydefect, finite-size charge corrections, 5 runs: 2 to 3 s each on 4 vCPUs, summing to 11 s.", "Its runs, timed or not, include those on the perfect crystal, and the semilocal search for the defect's structures."]}}